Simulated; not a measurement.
{"formula": "LaIn5", "space_group": "Immm", "property": "electric field gradients and quadrupole couplings", "method": {"name": "r²SCAN", "program": "dft", "known_error": "In our tests on 74 crystals, 83 quadrupole couplings of various elements lay typically 10% from the measured ones, and within 25% four times in five, though small ones can be far off."}, "notes": ["The gradients are for atoms at rest. Vzz is the tensor's principal value of largest size. A coupling is the size of eQVzz/h, for the isotope's tabulated quadrupole moment Q (Stone, IAEA, INDC(NDS)-0833, 2021). A site's number counts its element's sites in the structure's order.", "Spin–orbit coupling is left out, which can move the gradients at and beside In. In our tests it moved some heavy elements' by next to nothing, and Bi's in Bi₂Se₃ by over half."], "caution": "Some of these results are doubtful; see the notes after them.", "values": {"sites": {"La": {"Vzz_1e21_V_per_m2": -2.4, "asymmetry": 0.85, "isotope": "139La", "quadrupole_coupling_size_MHz": 11.9, "highest_NQR_line_MHz": 2.36}, "In1": {"Vzz_1e21_V_per_m2": -12.3, "asymmetry": 0.57, "Vzz_axis": "along b (towards a neighbouring La)", "isotope": "115In", "quadrupole_coupling_size_MHz": 230, "highest_NQR_line_MHz": 37.3}, "In2": {"Vzz_1e21_V_per_m2": 9.74, "asymmetry": 0.19, "Vzz_axis": "at 69° to its shortest bond (to In)", "isotope": "115In", "quadrupole_coupling_size_MHz": 182, "highest_NQR_line_MHz": 30.2}}}, "structure": {"cell": {"a": 5.023, "b": 6.678, "c": 9.562}, "sites": [["La", "2a", 0, 0, 0], ["In", "2d", 0.5, 0, 0.5], ["In", "8l", 0, 0.2436, 0.3337]], "relaxed_in": "r²SCAN", "starting_structure": "a calculated one from the Alexandria database"}, "ground_state": {"method": "r²SCAN", "program": "dft", "energy_above_hull_meV_per_atom": 18, "magnetic_order": "none"}, "notes_on_the_results": {"notes": ["By Löwdin's projections, In1's p orbital along the axis of Vzz holds 0.65 electrons, and the two across it 0.49 each on average; In2's p orbital along the axis of Vzz holds 0.56 electrons, and the two across it 0.69 each on average. These counts move charge from anions to cations, so they compare only between sites with like neighbours, and to about 0.03 electron. In our tests an imbalance of under 0.2 electron followed the gradient poorly.", "At La, a coarser mesh of k-points may change the gradient by up to a quarter, or by 0.04 × 10²¹ V/m² where it is small.", "Where the asymmetry is near 1, Vzz's sign and axis say little."]}, "run_times": {"this_property": ["r²SCAN single point with electric field gradients, 2 runs (6 atoms): 12 s (2,400 k-points) and 13 s (1,200 k-points) on 16 vCPUs (AMD EPYC).", "r²SCAN single point (6 atoms, 576 k-points): 22 s on 4 vCPUs (AMD EPYC).", "Together these used 8.1 vCPU-minutes."]}}